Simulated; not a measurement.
{"material": "amorphous SiO₂/largely crystalline HfO₂ with an oxide layer of 75% Sn and 25% Ce", "family": "dipole layers between amorphous silica and largely crystalline hafnia", "design": {"dopant": "Sn", "codopant": "Ce", "share": 25}, "added_cations_1e14_per_cm2": {"Ce": 1.81, "Sn": 5.44}, "method": "Learned potentials made this structure. NEP89 quenched the two films, and PET-MAD relaxed them, and then, with every mass set to 25 u, melted the middle of the stack at 5000 K, held it at 3200 K for 4.5 ps, cooled it to 1400 K in 9 ps and then to 100 K, and relaxed it. r²SCAN at 500 eV (PAW, Γ point, dipole correction) then relaxed it for up to 12 steps, towards 0.12 eV/Å. Atoms tagged 0 stayed where the potentials put them, and those tagged 2 moved as one body. The undoped stacks' and crystalline oxides' values were calculated beforehand in the DFT code, with the same PAW files. A threshold shift is the vacuum step of a blank, which is the same stack with a layer of HfO₂, less this stack's.", "check_against_measurements": "This method missed its check: for six elements, differences between mean shifts were 0.32 V off, where 0.25 was allowed and predicting no change gives 0.44. That supports a large change's direction, and not its size. The other quantities are unchecked. No measured shift was compared for Ce. No measured shift was compared for Sn.", "limits": "There is no silicon channel, gate metal or fixed charge, and the layer was put at the interface by hand. The potentials have no explicit long-range electrostatics. PET-MAD's energies favour large dipoles more than r²SCAN's do, so it probably exaggerates differences between layers. The slab's free faces can set its gap. The melt's height is fixed by an assumed volume for each oxide, which the added thickness mostly repeats.", "note": "This is one small glass. Its step scatters from glass to glass by 0.6 to 1.2 V, depending on the layer, so only the mean of many is a prediction. A state's shares are as the DFT code divides it among the atoms, and another division would give other shares.", "zero_of_the_shifts": "The blank only adds HfO₂ to HfO₂, which should shift nothing, yet its vacuum step lies 0.26 ± 0.05 V from that of the stack with no layer, for an unknown cause. So the zero of these shifts is unsure by about that much, and those from the blank were mostly more negative than the measured ones. This layer's mean shift is negative from the blank and positive from the stack with no layer, so the calculation doesn't show which way it moves a threshold.", "threshold_shift_of_all_cells_V": {"mean": -0.17, "standard_error": 0.061, "cells": 120, "mean_from_the_stack_with_no_layer": 0.108}, "r2SCAN": {"vacuum_step_hafnia_less_silica_eV": -0.485, "slab_gap_eV": 0.542, "highest_filled_state_shares": {"O": 0.95, "Si": 0.0, "Hf": 0.05, "Sn": 0.0, "Ce": 0.0}, "lowest_empty_state_shares": {"O": 0.56, "Si": 0.0, "Hf": 0.03, "Sn": 0.4, "Ce": 0.01}, "threshold_shift_V": -1.369, "largest_force_left_eV_per_angstrom": 0.065, "dopants": {"Ce": {"effective_coordination_number": 5.18, "oxygen_bond_angstrom": 2.237, "share_of_its_oxygens_on_Si": 0.31, "share_of_its_oxygens_on_Hf": 0.69}, "Sn": {"effective_coordination_number": 4.77, "oxygen_bond_angstrom": 2.025, "share_of_its_oxygens_on_Si": 0.37, "share_of_its_oxygens_on_Hf": 0.7}}, "Si_O_Si_bridges": 42, "oxygens_on_one_Si": 12, "O_O_bonds": 0}, "structure_from_the_learned_potentials": {"cell_angstrom": [10.5, 10.5, 29.0], "elements": "O O O O O O O O O O Si O O Si O Si O Si Si Si O O Si O Si Si O O O O O O O O O Si Si Si Si O O O O Si Si Si Si O O O O O O Si O Si Si Si O Si Si O O O Si O O O O O O O Hf O O Hf O O O Hf Hf O Hf O Hf Hf Hf Hf O Hf O O Hf O O O Hf Hf Hf O O O O O O O O O O O O Hf Hf O Hf Hf O O O Hf O O Hf O O O O O Hf O O O O O O Hf O O Hf O O O O Hf O Sn O O O O O O O Ce O Sn O Ce O Sn O O Sn Sn O O O Sn", "tags": "000000101001100110010111001110000001011111110011010100101011101010111111111211222211112211212122112222211112221211221211111121212122122122112222111111111111111111111111", "positions_angstrom": [[5.554, 1.892, 6.067], [6.562, 4.452, 5.559], [10.26, 9.547, 7.505], [0.335, 1.472, 8.624], [4.855, 10.169, 7.432], [3.696, 0.195, 5.091], [9.703, 4.19, 11.598], [0.95, 10.071, 5.178], [2.4, 0.871, 17.616], [6.982, 8.707, 7.533], [5.445, 3.518, 6.362], [5.867, 5.065, 18.618], [2.935, 2.627, 12.478], [2.313, 3.588, 5.995], [0.058, 5.784, 7.77], [3.388, 7.616, 9.38], [9.679, 6.737, 12.298], [0.138, 5.9, 6.156], [1.889, 1.726, 8.227], [3.593, 9.978, 13.194], [4.656, 7.613, 8.337], [2.008, 7.208, 8.653], [1.674, 5.323, 14.671], [7.93, 3.758, 9.661], [2.177, 0.62, 5.551], [10.296, 10.442, 8.833], [4.548, 4.054, 10.949], [2.463, 10.418, 12.052], [5.066, 1.494, 11.169], [8.821, 9.131, 5.474], [3.919, 3.954, 5.904], [5.776, 3.847, 7.952], [0.394, 7.495, 5.806], [2.238, 0.575, 7.16], [6.264, 9.827, 5.291], [5.734, 10.5, 11.186], [7.304, 8.705, 5.919], [2.342, 10.373, 10.434], [0.586, 6.568, 9.113], [7.441, 3.131, 12.255], [8.854, 10.021, 9.472], [6.161, 5.703, 9.767], [3.259, 9.127, 9.934], [0.123, 5.468, 11.888], [7.601, 5.665, 6.002], [6.919, 4.729, 8.756], [8.746, 0.429, 12.087], [4.918, 9.653, 12.299], [7.612, 5.646, 7.624], [3.743, 6.541, 10.524], [9.173, 5.46, 5.555], [0.866, 9.932, 9.95], [2.057, 3.175, 7.543], [10.387, 9.056, 5.962], [10.001, 7.668, 9.585], [5.102, 0.3, 5.948], [5.001, 5.595, 10.9], [5.566, 8.991, 8.298], [0.88, 5.706, 10.461], [9.005, 8.658, 10.392], [4.46, 2.798, 11.962], [7.103, 7.134, 5.465], [3.062, 4.558, 14.864], [1.957, 2.213, 5.129], [8.544, 3.184, 11.1], [1.336, 4.87, 5.645], [5.819, 9.723, 9.749], [9.5, 9.451, 11.8], [9.027, 0.515, 13.682], [7.669, 7.84, 10.727], [2.678, 1.274, 9.604], [7.209, 0.157, 11.777], [6.468, 0.588, 19.663], [4.918, 9.398, 16.206], [8.73, 9.941, 19.435], [1.282, 7.223, 22.376], [0.565, 9.59, 15.342], [8.249, 7.313, 20.232], [8.282, 5.857, 23.852], [10.032, 4.558, 23.481], [4.785, 1.974, 22.379], [4.785, 5.854, 23.848], [10.015, 1.215, 19.529], [7.617, 7.873, 13.877], [8.41, 0.903, 15.641], [7.041, 3.426, 14.207], [6.53, 9.806, 23.478], [6.535, 4.561, 23.479], [4.92, 0.919, 18.304], [7.88, 9.131, 17.719], [6.531, 8.334, 22.086], [2.026, 8.248, 17.326], [1.281, 1.972, 22.381], [1.306, 7.395, 20.259], [1.281, 8.663, 23.902], [8.28, 0.605, 23.856], [0.512, 6.736, 16.984], [10.032, 8.215, 19.74], [10.03, 9.808, 23.479], [3.033, 3.083, 22.095], [10.032, 3.084, 22.093], [8.279, 8.663, 23.898], [4.786, 3.414, 23.906], [9.939, 8.483, 17.691], [8.298, 9.402, 15.759], [4.703, 7.081, 20.261], [2.1, 5.634, 18.214], [4.779, 0.604, 23.851], [10.032, 8.334, 22.089], [3.032, 8.335, 22.089], [1.329, 1.865, 20.25], [8.282, 7.222, 22.374], [3.079, 7.531, 19.172], [10.418, 3.239, 18.415], [4.781, 7.222, 22.375], [3.033, 4.558, 23.481], [9.957, 0.989, 17.244], [1.283, 5.853, 23.85], [10.08, 6.214, 18.687], [6.447, 6.872, 19.358], [0.588, 4.854, 15.85], [3.419, 9.4, 19.503], [7.285, 6.504, 15.454], [7.8, 5.288, 13.817], [8.283, 3.415, 23.906], [0.714, 10.005, 19.321], [10.03, 5.805, 21.894], [4.249, 6.985, 17.572], [8.282, 1.971, 22.381], [4.83, 1.635, 20.399], [1.282, 3.412, 23.909], [3.025, 0.556, 21.895], [6.638, 1.527, 15.044], [3.032, 5.807, 21.895], [10.028, 0.556, 21.896], [3.118, 0.786, 19.548], [4.782, 8.662, 23.902], [6.529, 0.556, 21.895], [5.168, 0.799, 16.372], [6.349, 9.065, 19.12], [1.279, 0.603, 23.853], [6.534, 5.806, 21.892], [6.535, 3.085, 22.092], [3.031, 9.809, 23.48], [7.187, 0.581, 17.406], [3.755, 7.897, 15.729], [8.911, 2.869, 15.395], [5.267, 6.614, 15.303], [8.158, 1.807, 20.16], [5.693, 6.114, 12.245], [3.153, 8.654, 13.974], [4.288, 2.673, 16.181], [1.344, 2.156, 15.152], [4.721, 4.846, 16.95], [6.662, 4.557, 15.916], [3.166, 2.563, 14.468], [3.864, 0.646, 14.336], [9.743, 8.58, 14.186], [1.924, 6.814, 15.274], [0.778, 4.787, 19.609], [1.123, 5.245, 13.152], [9.463, 6.911, 15.597], [1.018, 10.034, 17.243], [7.578, 6.654, 12.319], [7.265, 7.199, 17.442], [5.158, 3.147, 13.435], [9.226, 1.681, 11.146], [0.146, 2.954, 16.452]]}, "structure_after_r2SCAN": {"cell_angstrom": [10.5, 10.5, 29.0], "elements": "O O O O O O O O O O Si O O Si O Si O Si Si Si O O Si O Si Si O O O O O O O O O Si Si Si Si O O O O Si Si Si Si O O O O O O Si O Si Si Si O Si Si O O O Si O O O O O O O Hf O O Hf O O O Hf Hf O Hf O Hf Hf Hf Hf O Hf O O Hf O O O Hf Hf Hf O O O O O O O O O O O O Hf Hf O Hf Hf O O O Hf O O Hf O O O O O Hf O O O O O O Hf O O Hf O O O O Hf O Sn O O O O O O O Ce O Sn O Ce O Sn O O Sn Sn O O O Sn", "tags": "000000101001100110010111001110000001011111110011010100101011101010111111111211222211112211212122112222211112221211221211111121212122122122112222111111111111111111111111", "positions_angstrom": [[5.554, 1.892, 6.067], [6.562, 4.452, 5.559], [10.26, 9.547, 7.505], [0.335, 1.472, 8.624], [4.855, 10.169, 7.432], [3.696, 0.195, 5.091], [9.695, 4.131, 11.502], [0.95, 10.071, 5.178], [2.05, 0.943, 17.443], [6.982, 8.707, 7.533], [5.445, 3.518, 6.362], [5.698, 5.024, 18.438], [2.789, 2.582, 12.362], [2.313, 3.588, 5.995], [0.058, 5.784, 7.77], [3.341, 7.628, 9.314], [9.487, 6.694, 12.158], [0.138, 5.9, 6.156], [1.889, 1.726, 8.227], [3.501, 9.908, 13.124], [4.656, 7.613, 8.337], [1.933, 7.311, 8.597], [1.509, 5.283, 14.597], [7.956, 3.736, 9.569], [2.177, 0.62, 5.551], [10.296, 10.442, 8.833], [4.418, 4.015, 10.832], [2.391, 10.389, 12.012], [4.957, 1.469, 11.111], [8.821, 9.131, 5.474], [3.919, 3.954, 5.904], [5.776, 3.847, 7.952], [0.394, 7.495, 5.806], [2.238, 0.575, 7.16], [6.264, 9.827, 5.291], [5.662, 10.501, 11.157], [7.304, 8.705, 5.919], [2.314, 10.355, 10.397], [0.541, 6.622, 9.073], [7.39, 3.075, 12.11], [8.808, 10.057, 9.396], [6.177, 5.649, 9.836], [3.249, 9.116, 9.929], [0.004, 5.472, 11.797], [7.601, 5.665, 6.002], [6.919, 4.729, 8.756], [8.687, 0.427, 11.971], [4.868, 9.644, 12.281], [7.612, 5.646, 7.624], [3.625, 6.463, 10.379], [9.173, 5.46, 5.555], [0.836, 9.899, 9.947], [2.057, 3.175, 7.543], [10.387, 9.056, 5.962], [9.885, 7.667, 9.494], [5.102, 0.3, 5.948], [4.871, 5.552, 10.83], [5.566, 8.991, 8.298], [0.825, 5.774, 10.426], [8.881, 8.662, 10.264], [4.317, 2.774, 11.856], [7.103, 7.134, 5.465], [2.886, 4.502, 14.768], [1.957, 2.213, 5.129], [8.533, 3.146, 10.999], [1.336, 4.87, 5.645], [5.786, 9.728, 9.737], [9.384, 9.424, 11.687], [8.984, 0.497, 13.562], [7.525, 7.884, 10.595], [2.667, 1.256, 9.596], [7.136, 0.203, 11.731], [6.2, 0.544, 19.419], [4.858, 9.268, 16.015], [8.401, 9.958, 19.204], [1.002, 7.198, 22.098], [0.379, 9.458, 15.225], [8.001, 7.301, 19.991], [8.001, 5.832, 23.574], [9.752, 4.533, 23.203], [4.504, 1.949, 22.101], [4.504, 5.83, 23.57], [9.714, 1.224, 19.333], [7.392, 7.851, 13.688], [8.228, 0.894, 15.454], [6.902, 3.402, 14.024], [6.25, 9.782, 23.2], [6.254, 4.536, 23.201], [4.626, 0.744, 18.055], [7.57, 9.094, 17.475], [6.25, 8.309, 21.808], [1.709, 8.198, 17.254], [1.001, 1.947, 22.102], [0.939, 7.323, 20.008], [1.0, 8.638, 23.623], [8.0, 0.58, 23.577], [0.202, 6.788, 16.752], [9.718, 8.293, 19.539], [9.75, 9.784, 23.201], [2.753, 3.059, 21.816], [9.752, 3.059, 21.815], [7.999, 8.639, 23.62], [4.505, 3.389, 23.627], [9.628, 8.496, 17.492], [8.09, 9.4, 15.545], [4.449, 7.057, 20.011], [1.818, 5.465, 18.334], [4.498, 0.58, 23.573], [9.752, 8.309, 21.811], [2.752, 8.31, 21.811], [1.047, 1.942, 19.993], [8.001, 7.197, 22.096], [2.773, 7.467, 19.025], [10.062, 3.286, 18.308], [4.501, 7.198, 22.096], [2.753, 4.533, 23.203], [9.731, 1.032, 17.072], [1.002, 5.828, 23.571], [9.7, 6.184, 18.405], [6.2, 6.839, 19.162], [0.412, 4.823, 15.777], [3.089, 9.363, 19.273], [7.066, 6.461, 15.25], [7.616, 5.268, 13.606], [8.002, 3.39, 23.627], [0.411, 10.017, 19.162], [9.749, 5.78, 21.615], [3.868, 6.842, 17.381], [8.002, 1.947, 22.102], [4.566, 1.667, 20.101], [1.001, 3.387, 23.63], [2.744, 0.531, 21.616], [6.483, 1.483, 14.811], [2.752, 5.782, 21.616], [9.747, 0.531, 21.617], [2.866, 0.761, 19.33], [4.501, 8.638, 23.624], [6.249, 0.532, 21.616], [5.014, 0.709, 16.142], [6.077, 9.013, 18.899], [0.999, 0.579, 23.575], [6.253, 5.782, 21.613], [6.254, 3.06, 21.813], [2.75, 9.785, 23.201], [6.945, 0.57, 17.19], [3.603, 7.806, 15.59], [8.745, 2.863, 15.226], [5.053, 6.496, 15.138], [7.873, 1.822, 19.912], [5.477, 6.143, 12.186], [3.03, 8.565, 13.851], [4.123, 2.589, 16.023], [1.132, 2.171, 14.987], [4.587, 4.729, 16.766], [6.53, 4.512, 15.749], [2.975, 2.51, 14.34], [3.697, 0.58, 14.276], [9.517, 8.569, 13.971], [1.744, 6.766, 15.21], [0.268, 4.869, 19.408], [0.97, 5.273, 13.086], [9.234, 6.874, 15.398], [0.777, 10.011, 17.098], [7.38, 6.634, 12.121], [6.989, 7.165, 17.215], [5.013, 3.155, 13.308], [9.216, 1.649, 11.041], [-0.057, 2.924, 16.318]]}, "run_times": ["melt and quench of 2 cells with the learned potential PET-MAD, 64 runs (168 atoms): 2,030 to 7,468 s each on 4 vCPUs (AMD EPYC, Intel Xeon).", "r²SCAN relaxation, 128 runs (168 atoms): 374 to 7,427 s each on 16 vCPUs (AMD EPYC, Intel Xeon).", "HSE06 single point, 3 runs (168 atoms): 549 to 1,929 s each on 16 vCPUs (AMD EPYC, Intel Xeon)."]}